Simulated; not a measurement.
{"formula": "(HCl)2(SeCl4)", "space_group": "C2/c", "property": "band gap", "method": {"name": "HSE06, without phonons or spin–orbit coupling, but for the values that name the coupling", "program": "dft", "known_error": ""}, "notes": ["Coordinates of k are in the reciprocal axes of the conventional cell."], "structure": {"cell": {"a": 12.533, "b": 11.156, "c": 6.068, "beta": 102.71}, "sites": [["H", "8f", 0.1308, 0.018, 0.3193], ["Se", "4e", 0, 0.6058, 0.25], ["Cl", "8f", 0.1078, 0.2636, 0.6409], ["Cl", "8f", 0.12, 0.4162, 0.1192], ["Cl", "8f", 0.1306, 0.0882, 0.1486]], "relaxed_in": "r²SCAN+rVV10", "starting_structure": "a calculated one from the Alexandria database"}, "values": {"band_gap_eV": 3.79, "gap_type": "indirect", "valence_top_at": "zone-boundary point k = (1, 0, 0)", "conduction_bottom_at": "Γ", "least_direct_gap_eV": 3.85, "least_direct_gap_at": "zone-boundary point k = (1, 0, 0)", "band_gap_with_spin_orbit_eV": 3.73}, "ground_state": {"method": "r²SCAN+rVV10", "program": "dft", "energy_above_hull_meV_per_atom": 25, "band_gap_eV": 3.13, "magnetic_order": "none"}, "notes_on_the_results": {"notes": ["The gap with spin–orbit coupling is HSE06's, less the 0.06 eV that the coupling takes from the gap in r²SCAN on this structure."]}, "run_times": {"this_property": ["HSE06 single point with band energies (18 atoms, 12 k-points, bands at 6 k-points): 18 s on 16 vCPUs (Intel Xeon).", "r²SCAN single point (18 atoms, 24 k-points): 7 s on 4 vCPUs (Intel Xeon).", "r²SCAN single point (18 atoms, 90 k-points): 11 s on 16 vCPUs (Intel Xeon).", "r²SCAN single point with band energies, 2 runs (18 atoms, 24 k-points): 10 s (bands at 30 k-points) and 11 s (bands at 81 k-points) on 16 vCPUs (Intel Xeon).", "r²SCAN+SOC single point with band energies (18 atoms, 24 k-points, with a search for the band edges over many further k-points): 21 s on 16 vCPUs (Intel Xeon).", "Together these used 19 vCPU-minutes.", "Of these, the runs added for a study of the band edges with spin–orbit coupling (methods run: r²SCAN, r²SCAN+SOC) used 15 vCPU-minutes.", "A calculation may also rest on runs that weren't added for it."]}}